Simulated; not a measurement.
{"formula": "NiCoRhO4", "space_group": "P4_122", "property": "band gap", "method": {"name": "HSE06, without phonons or spin–orbit coupling", "program": "dft", "known_error": "In our tests on 44 magnetic insulators of 3d metals, HSE06 missed the measured gap, mostly an edge of absorption, by 0.7 eV on average, and was usually too wide."}, "notes": ["The least direct gap is taken within one spin.", "An atomic sphere holds only a third to three quarters of a 4d or 5d ion's spin.", "The remaining notes are on the crystal's structure and ground state.", "r²SCAN+U can choose the wrong magnetic order, or give one to a crystal that really has none."], "caution": "Some of these results are doubtful; see the notes after them.", "structure": {"cell": {"a": 5.929, "c": 8.461}, "sites": [["Ni", "4a", 0, 0.2441, 0], ["Co", "4c", 0.2502, 0.2502, 0.375], ["Rh", "4b", 0.5, 0.2436, 0], ["O", "8d", 0.015, 0.2554, 0.7603], ["O", "8d", 0.2549, 0.4802, 0.9887]], "relaxed_in": "r²SCAN+U (U = 2.4 eV on Ni and 2.3 eV on Co)", "starting_structure": "a calculated one from the Open Quantum Materials Database"}, "values": {"band_gap_eV": 0.62, "gap_type": "indirect", "valence_top_at": "Γ", "conduction_bottom_at": "M", "least_direct_gap_eV": 0.68, "least_direct_gap_at": "M", "sizes_of_the_largest_moments_within_atomic_spheres_μB": {"Co": 2.53, "Ni": 1.63, "Rh": 0.54}}, "ground_state": {"method": "r²SCAN+U", "program": "dft", "energy_above_hull_meV_per_atom": 25, "band_gap_eV": 0.0, "magnetic_order": "ferrimagnetic", "kind_of_order_is_decided_in_this_method": false}, "notes_on_the_results": {"notes": ["Both edges belong to the minority spin.", "HSE06 can hold up moments and open a false gap in a compound of a 4d or 5d metal that is really a metal, as many ruthenates and molybdates are.", "The structure was relaxed as a metal's, since r²SCAN+U leaves it no gap.", "The remaining notes are on the crystal's structure and ground state.", "The magnetic order is undecided, since the lowest states are too close to rank with confidence.", "The ground state's Fermi level lies about 0.4 eV below a gap of about 1.6 eV, with 4 holes between them for every 28 atoms.", "The crystal comes out as a metal with its U, which suits insulators: a U favours moments, and an order of charges or orbitals that would open a gap can be missed.", "The ground state leaves out spin–orbit coupling, which is strong on Rh, and can change or remove the moments, and with them the order and any gap."]}, "run_times": {"this_property": ["HSE06 single point with band energies, 3 runs (28 atoms, 64 k-points, spin-polarised): from 2.9 min (bands at 5 k-points) to 8.2 min (bands at 3 k-points) on 32 vCPUs (Intel Xeon), summing to 16 min.", "PBEsol+U single point, 2 runs (28 atoms, 8 k-points, spin-polarised): 13 to 16 s each on 4 vCPUs (Intel Xeon).", "PBEsol+U search for the lowest filling of the orbitals (28 atoms, 8 k-points, spin-polarised, light settings): 2.0 min on 4 vCPUs (Intel Xeon).", "Together these used 8.9 vCPU-hours."]}}